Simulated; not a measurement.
{"formula": "PuCoGa", "space_group": "P-62m", "property": "relaxed structure and formation energy", "method": {"name": "r²SCAN", "program": "dft", "known_error": "On compounds of Pa to Cm in our tests, with or without rVV10, it missed over 50 measured formation enthalpies by 0.07 to 0.08 eV per atom and 147 volumes by 2.2% on average."}, "notes": ["A learned potential took the relaxation's first steps, and DFT finished it. No distortion of lower symmetry was looked for, except any that an order of spins or orbitals brings, so the crystal may be unstable against one.", "The values with spin–orbit coupling rest on a further run, with no atom moved and the spins started along c. All the others leave it out. With Pa to Cm we haven't tested the coupling's effect on the formation energy, which can differ much between functionals.", "The hull is built from a list of measured and predicted phases of these elements, in the same method. Most of those were relaxed by a learned potential and then loosely by DFT, which in a few left the potential's cell as it was.", "In our tests the cohesive energies of 22 transition metals missed by 0.4 eV per atom on average, and a compound carries its elements' errors in proportion.", "In our tests the cohesive energies of Th to Cm missed by up to 1 eV per atom.", "The density takes Pu's mass number as 244.", "The states at the Fermi level are averaged over about 0.1 eV.", "A label such as Co1 counts that element's sites, in the structure's order.", "r²SCAN puts the magnetic metals Cr, Fe and Co too low in energy beside many of their compounds, so one that has been made can seem unstable, most of all where that element is among its competing phases. In our tests, the formation energies of CoSb, Co₂P, Zr₂Co, HfCo₂, FeGe, FeSi and Cr₃Si lay about 0.1 to 0.2 eV per atom above measured ones, but those of Pt's alloys with Cr or Fe (CrPt₃, FePt, FePt₃ and Fe₃Pt) lay about as far below.", "A partly filled 5f shell has several states in r²SCAN, and a calculation can end in one that is up to 0.1 eV per atom above the lowest, with another gap and another ranking of the magnetic orders. In our tests, r²SCAN's volumes for metals with moments on plutonium ran from 6% too small to 10% too large.", "The moments on plutonium are the spins alone, without the orbital moment, which opposes the spin and is usually as large or larger. The real moments on plutonium, and their order, may be quite different, and in many such metals they vanish. With five 5f electrons plutonium's real moment is about 1 μB at most, and with six it is zero, so a larger spin here doesn't mean a larger real moment.", "Plutonium has no stable isotope, so this crystal is radioactive.", "DFT can miss strong correlation in the 5f bands of plutonium, so the real states at the Fermi level may be quite different.", "r²SCAN can give a metal moments that are too large, or that the real one lacks, and can choose the wrong order."], "caution": "Some of these results are doubtful; see the notes after them.", "values": {"formation_energy_eV_per_atom": -0.326, "energy_above_hull_meV_per_atom": 20, "cohesive_energy_eV_per_atom": 3.93, "band_gap_eV": 0.0, "states_at_fermi_level_per_eV_per_atom": 1.06, "unenhanced_sommerfeld_coefficient_mJ_per_K2_per_mol_of_atoms": 2.49, "density_g_per_cm3": 11.93, "volume_Å3_per_atom": 17.3, "magnetic_order": "ferrimagnetic", "kind_of_order_is_decided_in_this_method": true, "net_moment_μB_per_formula_unit": 4.34, "formation_energy_with_spin_orbit_eV_per_atom": -0.356, "band_gap_with_spin_orbit_eV": 0.0, "states_at_fermi_level_with_spin_orbit_per_eV_per_atom": 1.02, "dimensions_of_bonding": 3, "is_polar": false, "nearest_neighbours_Å": {"Co–Ga": 2.54, "Pu–Co": 2.82}, "neighbours": {"Pu": "5 Co (1 at 2.82 and 4 at 2.83 Å), 6 Ga (2 at 3.07 and 4 at 3.15 Å) and 4 Pu at 3.48 Å", "Co1": "6 Ga at 2.54 Å and 3 Pu at 2.82 Å", "Co2": "3 Ga at 2.64 Å and 6 Pu at 2.83 Å", "Ga": "4 Co (2 at 2.54 and 2 at 2.64 Å), 2 Ga at 2.72 Å and 6 Pu (2 at 3.07 and 4 at 3.15 Å)"}, "shortest_distances_of_other_pairs_Å": {"Co–Co": 3.88}, "lowest_mixture_of_other_formulas": [{"formula": "Pu2CoGa3", "space_group": "P6_3/mmc", "share_of_atoms": 0.595, "formation_energy_eV_per_atom": -0.45, "structure_is_from": "OQMD"}, {"formula": "Pu2Co17", "space_group": "R-3m", "share_of_atoms": 0.262, "formation_energy_eV_per_atom": -0.041, "structure_is_by_analogy": true}, {"formula": "Pu3Ga", "space_group": "Pm-3m", "share_of_atoms": 0.143, "formation_energy_eV_per_atom": -0.416, "structure_is_from": "the Materials Project"}], "energy_above_that_mixture_meV_per_atom": 12}, "structure": {"cell": {"a": 6.713, "c": 3.989}, "sites": [["Pu", "3f", 0.4196, 0, 0], ["Co", "1a", 0, 0, 0], ["Co", "2d", "1/3", "2/3", 0.5], ["Ga", "3g", 0.7664, 0, 0.5]], "relaxed_in": "r²SCAN", "before_relaxation": {"source": "a calculated one from the Open Quantum Materials Database", "space_group": "P-62m", "cell": {"a": 6.735, "c": 3.917}, "sites": [["Pu", "3f", 0.4198, 0, 0], ["Co", "1a", 0, 0, 0], ["Co", "2d", "1/3", "2/3", 0.5], ["Ga", "3g", 0.7626, 0, 0.5]]}}, "notes_on_the_results": {"notes": ["The formation energy is relative to distorted δ-Pu (not its usual form, antiferromagnetic in r²SCAN, unlike the real metal), ferromagnetic fcc Co (lower in r²SCAN than its usual form) and α-Ga.", "The crystal lies 20 meV per atom above another structure of this formula, one built by analogy with a form of CeCoGa, in space group C2/m. That structure has a formation energy of −0.346 eV per atom and 18.1 Å³ per atom, and is listed with 6 atoms in its primitive cell. On its own mesh of k-points, that structure's gap is zero in r²SCAN.", "The relaxed crystal is itself among the listed phases, one built by analogy with a form of UCoGa.", "A distortion to a lower symmetry strains the crystal by up to 0.8% and shifts atoms by up to 0.06 Å, which is averaged out in the structure that is given."]}, "run_times": {"relaxation_and_ground_state": ["r²SCAN single point, 7 runs (9 atoms, spin-polarised): from 60 s (96 k-points) to 9.2 min (360 k-points, light settings) on 4 vCPUs (AMD EPYC), summing to 21 min.", "r²SCAN single point, 11 runs (spin-polarised): from 40 s (18 atoms, 180 k-points, light settings) to 8.0 min (9 atoms, 540 k-points) on 16 vCPUs (AMD EPYC), summing to 36 min.", "r²SCAN single point, 2 runs (18 atoms, 180 k-points, spin-polarised, light settings): 5.1 to 12 min each on 32 vCPUs (AMD EPYC).", "r²SCAN relaxation, 3 runs (spin-polarised): from 4.1 min (9 atoms, 360 k-points, 9 steps) to 24 min (9 atoms, 360 k-points, 10 steps) on 16 vCPUs (AMD EPYC), summing to 44 min.", "r²SCAN relaxation, 2 runs (18 atoms, spin-polarised): 55 min (135 k-points, 13 steps) and 72 min (512 k-points, 3 steps) on 32 vCPUs.", "r²SCAN relaxation, with its SCF unconverged, 3 runs (spin-polarised): from 2.8 min (9 atoms, 360 k-points) to 26 min (18 atoms, 512 k-points) on 16 vCPUs (AMD EPYC), summing to 36 min.", "r²SCAN single point with band energies (9 atoms, 540 k-points, bands at 378 k-points, spin-polarised): 23 min on 16 vCPUs (Intel Xeon).", "r²SCAN single point with density of states (9 atoms, 144 k-points, 1,152-point k-mesh for the density of states, spin-polarised): 3.8 min on 16 vCPUs (AMD EPYC).", "r²SCAN+SOC single point with density of states (9 atoms, 144 k-points, 1,152-point k-mesh for the density of states): 35 min on 16 vCPUs (AMD EPYC).", "Together these used 126 vCPU-hours."]}}